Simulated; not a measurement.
{"formula": "La3MoO6", "space_group": "R-3", "property": "lattice thermal conductivity", "of": {"temperature_K": 600}, "method": {"name": "the phonons' Boltzmann equation with three-phonon, four-phonon and isotope scattering but none by spins, and wave-like tunnelling between branches, on forces from r²SCAN+U", "program": "The DFT code, phono3py 4.13 and FourPhonon 1.3, with our own scripts for the force constants", "known_error": "In our test of r²SCAN near 300 K on 7 crystals with such strongly damped phonons, it was typically a factor of 1.4 from the measured value, and mostly too low. None of those was a metal or a magnet, or held hydrogen."}, "notes": ["The crystal is taken as perfectly ordered, and any mixing of its elements on one kind of site, as in a solid solution, would usually lower the conductivity, and greatly if their masses differ widely.", "The conductivity is a mean over directions, for the perfect lattice as it is at 0 K, whether or not that survives to this temperature.", "The force constants were fitted to the forces in 36 randomly displaced supercells, with Born charges found by perturbation theory with PBEsol+U, on the crystal as relaxed in that, with a U of 4.38 eV on Mo.", "The strongest bonds set the cubic forces' share, which says little of a loosely held atom.", "The carriers' medians are weighted by the heat that each mode carries, and that of the free path needn't be the product of the other two. These medians follow whichever modes still carry the heat, so more scattering can raise them.", "Branches are counted from the lowest at each wavevector.", "The phonons' mesh has 375 wavevectors, and a listed mode's share of the heat is that of all its equivalent wavevectors together. The modes nearest Γ also stand for the longer waves that the mesh misses, so their shares, and those of the lowest frequencies, depend on the mesh.", "Tunnelling between branches is in the conductivity, and is left out of the shares of the heat and of the medians.", "The grains' walls are taken to scatter every phonon. The values by axis within one grain have the bulk crystal's tunnelling.", "An element's sites are numbered in the order in which the structure lists them.", "The heat capacity and the diffusivity too are the vibrations' alone.", "Wavevectors q are in the reciprocal axes of the conventional cell.", "The remaining notes are on the crystal's structure and ground state.", "The gap in r²SCAN+U may be too narrow, but a U on Mo or W can also open a gap in a crystal that is really a metal.", "r²SCAN+U can choose the wrong magnetic order, or give one to a crystal that really has none."], "caution": "Some of these results are doubtful; see the notes after them.", "values": {"conductivity_W_per_m_K": 3.5, "conductivity_by_axis_W_per_m_K": {"a": 3.9, "b": 3.9, "c": 2.7}, "isotopically_pure_conductivity_W_per_m_K": 3.5, "conductivity_in_100_nm_grains_W_per_m_K": 2.5, "conductivity_by_axis_within_one_100_nm_grain_W_per_m_K": {"a": 2.7, "b": 2.7, "c": 1.9}, "frequency_below_which_heat_is_carried_in_100_nm_grains_cm-1": {"50%": 53, "90%": 148}, "percent_of_heat_by_the_lowest_three_branches_in_100_nm_grains": 66, "lattice_thermal_diffusivity_mm2_per_s": 1.4, "isochoric_heat_capacity_MJ_per_m3_K": 2.4, "heat_carriers": {"median_free_path_nm": 44, "median_speed_km_per_s": 2.5, "median_lifetime_ps": 13, "percent_of_heat_capacity_that_carries_half_the_heat": 0.49}, "frequency_below_which_heat_is_carried_cm-1": {"50%": 45, "90%": 128}, "percent_of_heat_by_frequency_cm-1": {"0 to 20": 8, "20 to 40": 28, "40 to 60": 33, "60 to 80": 8, "80 to 100": 7, "100 to 120": 4, "120 to 140": 3, "140 to 160": 3, "160 to 180": 1, "over 180": 4}, "percent_of_heat_by_branch": {"1": 23, "2": 31, "3": 22, "4": 3, "5": 2, "6": 2, "7 to 60": 16}, "modes_that_carry_the_most_heat": [{"branch": 3, "at": "q = (1/5, 0, 0)", "equivalent_wavevectors": 6, "frequency_cm-1": 45, "speed_km_per_s": 5.7, "lifetime_ps": 20, "percent_of_heat": 8.5}, {"branch": 2, "at": "q = (1/5, 0, 0)", "equivalent_wavevectors": 6, "frequency_cm-1": 23, "speed_km_per_s": 3.0, "lifetime_ps": 53, "percent_of_heat": 6.2}, {"branch": 1, "at": "q = (1/5, 0, 0)", "equivalent_wavevectors": 6, "frequency_cm-1": 19, "speed_km_per_s": 2.4, "lifetime_ps": 52, "percent_of_heat": 4.0}, {"branch": 3, "at": "q = (0, 1/5, 1/5)", "equivalent_wavevectors": 6, "frequency_cm-1": 53, "speed_km_per_s": 5.4, "lifetime_ps": 13, "percent_of_heat": 4.0}, {"branch": 3, "at": "q = (1/5, 0, 1/5)", "equivalent_wavevectors": 6, "frequency_cm-1": 53, "speed_km_per_s": 5.3, "lifetime_ps": 11, "percent_of_heat": 3.4}, {"branch": 2, "at": "q = (1/5, 0, 1/5)", "equivalent_wavevectors": 6, "frequency_cm-1": 27, "speed_km_per_s": 2.8, "lifetime_ps": 38, "percent_of_heat": 3.2}, {"branch": 2, "at": "q = (0, 1/5, 1/5)", "equivalent_wavevectors": 6, "frequency_cm-1": 27, "speed_km_per_s": 2.9, "lifetime_ps": 28, "percent_of_heat": 2.5}, {"branch": 2, "at": "q = (0, 0, 1/5)", "equivalent_wavevectors": 2, "frequency_cm-1": 15, "speed_km_per_s": 2.5, "lifetime_ps": 100, "percent_of_heat": 2.2}], "heat_capacity_weighted_anharmonic_linewidth_percent_of_frequency": 4.5, "cubic_forces_at_classical_thermal_displacements_percent_of_harmonic": 22, "four_phonon_percent_of_heat_carrying_phonons_scattering": 6, "tunnelling_percent_of_conductivity": 15}, "structure": {"cell": {"a": 10.1, "c": 11.221}, "sites": [["La", "18f", 0.0417, 0.2668, 0.2], ["Mo", "3a", 0, 0, 0], ["Mo", "3b", 0, 0, 0.5], ["O", "18f", 0.0279, 0.1851, 0.888], ["O", "18f", 0.0325, 0.2049, 0.405]], "relaxed_in": "r²SCAN+U (U = 2.7 eV on Mo)", "starting_structure": "a calculated one from the Alexandria database"}, "ground_state": {"method": "r²SCAN+U", "program": "dft", "energy_above_hull_meV_per_atom": 45, "magnetic_order": "antiferromagnetic", "kind_of_order_is_decided_in_this_method": false}, "notes_on_the_results": {"notes": ["The forces are those of the antiferromagnetic state that was calculated, at 0 K. Its spins then have less symmetry than the crystal, so the fit averages the force constants over their domains, and misses the harmonic forces by 0.3%. Heat that the spins carry is left out, and so is their scattering of phonons. That scattering would lower the lattice's part, above all where the spins are disordered. In our test at 300 K, MnF₂, MnO and MnTe, and NiO and Fe₂O₃ with a U, came out at 0.7 to 1.4 times their measured conductivities, but Cr₂O₃ at 3.4 times.", "The conductivity would be 6% higher without four-phonon scattering, and unchanged in the relaxation-time approximation.", "Our own correction for the longest sound waves, which phono3py's mesh samples poorly, gives 15% of the conductivity.", "Tunnelling isn't calculated again for the mean values without four-phonon scattering, with one isotope of each element and in grains, but is held at 0.51 W/(m K).", "By the fitted force constants, the lowest optical mode at Γ is 81 cm⁻¹, with 84% of its kinetic energy on La and 10% on O; and the lowest mode of the waves that double the cell, at q = (1/2, 0, 1/2), is 49 cm⁻¹, with 76% of its kinetic energy on La, 13% on O and 11% on Mo (11% on Mo2).", "At 600 K its phonons are strongly damped. Heat then also shifts their frequencies, which is left out, and can change the value by a third or more.", "A separate calculation of its harmonic spectrum, by frozen waves, found no imaginary mode at its own wavevectors.", "The remaining notes are on the crystal's structure and ground state.", "The magnetic order is undecided, since the lowest states are too close to rank with confidence."]}, "run_times": {"this_property": ["Drawing of randomly displaced supercells: 3 s on 4 vCPUs (AMD EPYC).", "r²SCAN+U single point, 40 runs (spin-polarised): from 29 s (120 atoms, 1 k-point) to 5.3 min (200 atoms, 2 k-points) on 16 vCPUs, summing to 62 min.", "PBEsol+U single point, 2 runs (40 atoms, spin-polarised): 17 s (18 k-points) and 31 s (60 k-points) on 16 vCPUs (AMD EPYC).", "PBEsol+U relaxation (40 atoms, 18 k-points, spin-polarised, 6 steps): 31 s on 16 vCPUs (AMD EPYC).", "PBEsol+U single point with band energies, 2 runs (40 atoms, 60 k-points, spin-polarised): 54 s (bands at 14 k-points) and 2.2 min (bands at 80 k-points) on 16 vCPUs (AMD EPYC).", "PBEsol+U DFPT permittivity and Born charges with their ground state (40 atoms, 24 k-points, 96-point k-mesh for the field's response in a reduced basis, spin-polarised): 13 min on 32 vCPUs (AMD EPYC).", "phono3py and FourPhonon, phonon Boltzmann transport with three-phonon scattering and randomly sampled four-phonon processes, after a fit of force constants to given forces (20 atoms, 375 three-phonon q-points): 4.3 min on 16 vCPUs (AMD EPYC).", "Together these used 26 vCPU-hours."]}}